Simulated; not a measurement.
{"formula": "La3In4", "space_group": "Cmcm", "property": "plasma frequency and Fermi velocity", "method": {"name": "r²SCAN", "program": "The DFT code and BoltzTraP2 26.3.1", "known_error": "In our tests on 28 metals, its plasma frequencies missed the measured ones by 13% in the median and were mostly too high, most of all in the magnets Fe and FeSn, at 1.7 and 2.6 times the measured."}, "notes": ["BoltzTraP2 interpolated the bands from 1571 irreducible k-points. The sums over the Fermi surface are at 300 K, without spin–orbit coupling. The plasma frequency is Drude's, unscreened. All electrons are taken to have one mean free path λ, which isn't calculated. Correlations that make electrons heavier are left out."], "values": {"plasma_frequency_eV": 1.73, "rms_fermi_velocity_1e5_m_per_s": 2.54, "resistivity_times_mean_free_path_1e-16_ohm_m2": 44.2, "lowest_plasma_frequency_eV": 1.36, "highest_plasma_frequency_eV": 2.29, "resistivity_times_mean_free_path_along_best_axis_1e-16_ohm_m2": 26.6, "resistivity_times_mean_free_path_along_worst_axis_1e-16_ohm_m2": 67.9}, "structure": {"cell": {"a": 4.703, "b": 11.934, "c": 15.477}, "sites": [["La", "4c", 0, 0.0036, 0.25], ["La", "8f", 0, 0.2914, 0.0997], ["In", "4a", 0, 0, 0], ["In", "4c", 0, 0.7299, 0.25], ["In", "8f", 0, 0.4202, 0.602]], "relaxed_in": "r²SCAN", "starting_structure": "a calculated one from the Alexandria database"}, "ground_state": {"method": "r²SCAN", "program": "dft", "energy_above_hull_meV_per_atom": 66, "magnetic_order": "none"}, "notes_on_the_results": {"notes": ["The plasma frequency is 2.29 eV along a, 1.39 along b and 1.36 along c, with a root mean square of 1.73. On their own k-mesh, these sums have 0.55 states per eV and atom at the Fermi level.", "The resistivity times λ is 26.6 × 10⁻¹⁶ Ω m² along a, 63.8 along c and 67.9 along b, with a harmonic mean of 44.2."]}, "run_times": {"this_property": ["r²SCAN single point with band energies, 9 runs (14 atoms, 120 k-points): from 20 s (bands at 42 k-points) to 3.8 min (bands at 1,571 k-points) on 16 vCPUs (Intel Xeon), summing to 11 min.", "BoltzTraP2, band interpolation and Boltzmann transport, 5 runs (14 atoms, 12 bands): from 2 s (42 irreducible k-points) to 21 s (1,571 irreducible k-points) on 4 vCPUs (AMD EPYC), summing to 35 s.", "Together these used 3.0 vCPU-hours."]}}